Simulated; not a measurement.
{"material": "Hf0.5Zr0.5O2, as a (101) film at +2% biaxial strain", "series": ["Hf0.5Zr0.5O2, in a cell of 32 formula units, as a film at +2% strain: the film's plane changes", "Hf0.5Zr0.5O2, in a cell of 32 formula units, as a (101) film: the strain changes", "Fluorite oxides, in a cell of 32 formula units, as a (101) film at +2% strain: the host changes"], "method": "Plane-wave PAW DFT in our DFT code, with static nuclei, in a neutral periodic cell of 32 formula units, Hf16Zr16O64. Structures were searched with the learned potential PET-MAD, which also proposed the steps, and relaxed on r²SCAN+rVV10's forces at the k-point (¼, ¼, ¼). Values in r²SCAN, PBEsol and LDA are each relaxed again in that functional, on its own lattice, and HSE06's are single points on the r²SCAN+rVV10 structures. Energies, gaps and charges are taken on four k-points that include Γ, after a search for lower electronic states, which also tries spin in the main method, and in the others if the gap is narrow. A gap is between the last filled and the first empty level there, a defect's included. The smooth cutoff is centred at 570 eV, or 510 eV in HSE06. The film is a bulk cell with no surfaces, whose plane is held at this strain from the same composition's stress-free polar phase (positive is tensile). It can stretch and shear out of that plane. The polar phase's long axis is a, its polar and spacer layers alternate along b, and its polar axis is c. Space groups are those of the pure oxides. Each phase was tested for a plateau by relaxing its atoms further, towards 0.001 eV/Å, and then its cell if they moved, and any fall of over 0.5 meV per formula unit was kept. The cations are in one fixed quasi-random arrangement. Coordinations are Hoppe's effective ones, with their weighted bond lengths. Each rival phase is clamped to the same plane, in the lowest of the orientations that fit it best. The polar phase has the film's named orientation, and is listed again in its own lowest one, which is the fair match for its rivals. Lattices are in the first one's axes. The other methods keep the main one's orientations, which needn't be their lowest, as the functionals differ in how far they favour a denser one. A phase that wasn't found may last in an orientation that fits less well. Two cells' levels are lined up by the mean electrostatic potential at their O atoms. There is no vibrational, surface or interface energy.", "known_errors": ["The checks against measurements give mean differences, for r²SCAN+rVV10 unless another method is named. Our marks were set beforehand. A value's is in brackets, and changes between compositions or stresses have to be within 50% of their size, with 80% going the right way.", "The polar phase's lattice constants, against measured ones of HfO2 with Ce, Y or Zr and of ZrO2: 0.6% off on 16 values (mark 1%). This met our marks.", "The HSE06 gap, against a film of Hf0.5Zr0.5O2: 6% too high on 1 value (mark 10%). This met our marks.", "The tetragonal phase's energy over the monoclinic's at 0 K, against the heats of that change in hot HfO2 and ZrO2: 28% too high on 2 values (mark 30%); the change is 98% off. This missed our marks.", "Whether the dopants with which one lab found a high remanent polarisation (Y, La, Sr, Ba, Nd, Sm and Er) favour polar over monoclinic HfO2, at 6.25%, more than those with a low one (Al, Ga, In, Mg, Co and Ni): 42 of 42 pairs go the right way. This met our marks. The order within either group wasn't tested.", "Which way HfO2's phases move with more Y, Sr, Ba, Mg or Ce, against experiment: 5 of 6 go the right way. This met our marks. The wrong one is Mg's.", "Other dopants weren't checked, nor the effects of vacancies or strain.", "VASP's r²SCAN+rVV10 differs by 6% on 23 energies (of 36 meV per formula unit on average).", "In undoped crystals, on 33 energies (of 47 meV per formula unit on average), the differences from the RPA are 6% for r²SCAN+rVV10, 33% for r²SCAN, 13% for PBEsol, 35% for LDA and 50% for HSE06.", "A doped cell's stress-free phases are searched twice, the second time harder. So a lower form may remain.", "Another quasi-random arrangement of the dopants changed 84 energies between phases by 24% on average, and 28 meV per formula unit at most."], "doubts": ["Some of these results are doubtful; see the notes after them."], "energy_over_the_polar_phase_meV_per_formula_unit": {"monoclinic (P2₁/c)": {"r²SCAN+rVV10": 17.2, "r²SCAN": 13.6, "PBEsol": 10.8, "LDA": 16.7, "HSE06": 23.0, "methods_agree_on_the_sign": "yes"}, "antipolar orthorhombic (Pbca)": {"r²SCAN+rVV10": -7.9, "r²SCAN": -2.8, "PBEsol": -5.4, "LDA": -7.7, "HSE06": -1.1, "methods_agree_on_the_sign": "too close to tell"}, "tetragonal (P4₂/nmc)": {"r²SCAN+rVV10": 36.9, "r²SCAN": 35.8, "PBEsol": 33.1, "LDA": 28.7, "HSE06": 37.3, "methods_agree_on_the_sign": "yes"}, "non-polar orthorhombic (Pbcn)": {"r²SCAN+rVV10": 67.0, "r²SCAN": 30.5, "PBEsol": 67.1, "HSE06": 15.5, "methods_agree_on_the_sign": "yes among these, but there is no value in LDA"}, "best-oriented polar": {"r²SCAN+rVV10": 0.0, "r²SCAN": 0.0, "PBEsol": 0.0, "LDA": 0.0, "HSE06": 0.0, "methods_agree_on_the_sign": "too close to tell"}}, "lowest_of_these": {"r²SCAN+rVV10": "antipolar", "r²SCAN": "antipolar", "PBEsol": "antipolar", "LDA": "antipolar", "HSE06": "antipolar or polar or best-oriented polar (within 2 meV)"}, "changes": {"from": "Hf0.5Zr0.5O2, as a (101) film at 0% biaxial strain", "the monoclinic (P2₁/c) phase's energy over that of the polar phase in the film's named orientation, in meV per formula unit": {"r²SCAN+rVV10": -74.6, "r²SCAN": -78.7, "PBEsol": -72.6, "LDA": -72.0, "HSE06": -76.0, "methods_agree_on_the_sign": "yes"}, "the antipolar orthorhombic (Pbca) phase's energy over that of the polar phase in the film's named orientation, in meV per formula unit": {"r²SCAN+rVV10": 7.8, "r²SCAN": 9.2, "PBEsol": 7.5, "LDA": 7.1, "HSE06": 9.3, "methods_agree_on_the_sign": "yes"}, "the tetragonal (P4₂/nmc) phase's energy over that of the polar phase in the film's named orientation, in meV per formula unit": {"r²SCAN+rVV10": -18.3, "r²SCAN": -21.8, "PBEsol": -18.7, "LDA": -12.1, "HSE06": -18.3, "methods_agree_on_the_sign": "yes"}, "the best-oriented polar phase's energy over that of the polar phase in the film's named orientation, in meV per formula unit": {"r²SCAN+rVV10": 0.0, "r²SCAN": 0.0, "PBEsol": 0.0, "LDA": 0.0, "HSE06": 0.0, "methods_agree_on_the_sign": "too close to tell"}, "the polar phase's gap, in eV": {"r²SCAN+rVV10": -0.1, "r²SCAN": -0.09, "PBEsol": -0.08, "LDA": -0.1, "HSE06": -0.09, "methods_agree_on_the_sign": "yes"}, "the polar phase's last filled and first empty levels, in eV": {"HSE06": [0.04, -0.05]}}, "phases": {"polar orthorhombic (Pca2₁)": {"search": "PET-MAD relaxed 1 start, of which 1 kept this phase, and r²SCAN+rVV10 refined 1.", "r²SCAN+rVV10": {"a_b_c_A": [5.26, 5.141, 5.072], "angles_deg": [89.9, 92.1, 89.9], "volume_per_cation_site_A3": 34.26, "by_element": {"Hf": {"coordination": 6.7, "bond_A": 2.144, "bader_charge_e": 2.74}, "Zr": {"coordination": 6.7, "bond_A": 2.155, "bader_charge_e": 2.69}, "O": {"coordination": 3.4, "bond_A": 2.149, "bader_charge_e": -1.36}}, "mean_anion_shifts_from_fluorite_A": {"tetragonal_along_a": 0.359, "polar_along_c": 0.266, "antipolar_along_c": 0.26}, "mean_stress_in_the_plane_GPa": 6.9}, "r²SCAN": {"a_b_c_A": [5.278, 5.152, 5.084], "angles_deg": [89.9, 92.1, 89.9]}, "PBEsol": {"a_b_c_A": [5.25, 5.135, 5.064], "angles_deg": [89.9, 92.1, 89.9]}, "LDA": {"a_b_c_A": [5.203, 5.097, 5.024], "angles_deg": [89.9, 92.1, 89.9]}, "gap_eV": {"r²SCAN+rVV10": 4.48, "r²SCAN": 4.49, "PBEsol": 3.95, "LDA": 3.96, "HSE06": 5.63}}, "monoclinic (P2₁/c)": {"search": "PET-MAD relaxed 4 starts, of which 4 kept this phase, and r²SCAN+rVV10 refined 2.", "r²SCAN+rVV10": {"a_b_c_A": [5.014, 5.141, 5.106], "angles_deg": [90.0, 94.6, 90.0], "volume_per_cation_site_A3": 32.79, "by_element": {"Hf": {"coordination": 6.7, "bond_A": 2.111, "bader_charge_e": 2.72}, "Zr": {"coordination": 6.7, "bond_A": 2.123, "bader_charge_e": 2.68}, "O": {"coordination": 3.4, "bond_A": 2.113, "bader_charge_e": -1.35}}, "mean_stress_in_the_plane_GPa": -10.9}, "r²SCAN": {"a_b_c_A": [5.02, 5.152, 5.134], "angles_deg": [90.0, 94.6, 90.0]}, "PBEsol": {"a_b_c_A": [5.003, 5.135, 5.103], "angles_deg": [90.0, 94.6, 90.0]}, "LDA": {"a_b_c_A": [4.971, 5.097, 5.046], "angles_deg": [90.0, 94.7, 90.0]}, "gap_eV": {"r²SCAN+rVV10": 4.66, "r²SCAN": 4.65, "PBEsol": 4.08, "LDA": 4.1, "HSE06": 5.77}, "last_filled_and_first_empty_levels'_shifts_from_the_polar_phase_eV": {"HSE06": [-0.19, -0.04]}}, "antipolar orthorhombic (Pbca)": {"search": "PET-MAD relaxed 6 starts, of which 6 kept this phase, and r²SCAN+rVV10 refined 4.", "r²SCAN+rVV10": {"a_b_c_A": [5.272, 5.141, 5.044], "angles_deg": [90.0, 92.3, 90.0], "volume_per_cation_site_A3": 34.15, "by_element": {"Hf": {"coordination": 6.8, "bond_A": 2.151, "bader_charge_e": 2.74}, "Zr": {"coordination": 6.8, "bond_A": 2.163, "bader_charge_e": 2.69}, "O": {"coordination": 3.4, "bond_A": 2.155, "bader_charge_e": -1.36}}, "mean_stress_in_the_plane_GPa": 8.5}, "r²SCAN": {"a_b_c_A": [5.284, 5.152, 5.059], "angles_deg": [90.0, 92.3, 90.0]}, "PBEsol": {"a_b_c_A": [5.264, 5.135, 5.037], "angles_deg": [90.0, 92.3, 90.0]}, "LDA": {"a_b_c_A": [5.222, 5.097, 4.997], "angles_deg": [90.0, 92.2, 90.0]}, "gap_eV": {"r²SCAN+rVV10": 4.37, "r²SCAN": 4.36, "PBEsol": 3.82, "LDA": 3.84, "HSE06": 5.5}, "last_filled_and_first_empty_levels'_shifts_from_the_polar_phase_eV": {"HSE06": [-0.12, -0.24]}}, "tetragonal (P4₂/nmc)": {"search": "PET-MAD relaxed 2 starts, of which 2 kept this phase, and r²SCAN+rVV10 refined 2.", "r²SCAN+rVV10": {"a_b_c_A": [5.06, 5.141, 5.201], "angles_deg": [90.1, 92.9, 90.1], "volume_per_cation_site_A3": 33.78, "by_element": {"Hf": {"coordination": 6.3, "bond_A": 2.122, "bader_charge_e": 2.73}, "Zr": {"coordination": 6.6, "bond_A": 2.151, "bader_charge_e": 2.7}, "O": {"coordination": 3.3, "bond_A": 2.14, "bader_charge_e": -1.36}}, "mean_stress_in_the_plane_GPa": 2.0}, "r²SCAN": {"a_b_c_A": [5.069, 5.152, 5.22], "angles_deg": [90.1, 93.0, 90.1]}, "PBEsol": {"a_b_c_A": [5.053, 5.135, 5.184], "angles_deg": [90.1, 93.0, 90.1]}, "LDA": {"a_b_c_A": [5.018, 5.097, 5.127], "angles_deg": [90.1, 93.1, 90.1]}, "gap_eV": {"r²SCAN+rVV10": 4.81, "r²SCAN": 4.83, "PBEsol": 4.26, "LDA": 4.23, "HSE06": 5.96}, "last_filled_and_first_empty_levels'_shifts_from_the_polar_phase_eV": {"HSE06": [-0.21, 0.12]}}, "non-polar orthorhombic (Pbcn)": {"search": "PET-MAD relaxed 4 starts, of which 4 kept this phase, and r²SCAN+rVV10 refined 4.", "r²SCAN+rVV10": {"a_b_c_A": [5.591, 5.141, 4.999], "angles_deg": [89.8, 89.1, 89.8], "volume_per_cation_site_A3": 35.91, "by_element": {"Hf": {"coordination": 5.8, "bond_A": 2.076, "bader_charge_e": 2.74}, "Zr": {"coordination": 5.7, "bond_A": 2.091, "bader_charge_e": 2.7}, "O": {"coordination": 2.9, "bond_A": 2.083, "bader_charge_e": -1.36}}, "mean_stress_in_the_plane_GPa": -2.6}, "r²SCAN": {"a_b_c_A": [5.654, 5.152, 4.991], "angles_deg": [89.9, 88.8, 89.9]}, "PBEsol": {"a_b_c_A": [5.605, 5.135, 4.987], "angles_deg": [89.8, 88.9, 89.9]}, "gap_eV": {"r²SCAN+rVV10": 5.26, "r²SCAN": 5.22, "PBEsol": 4.68, "HSE06": 6.41}, "last_filled_and_first_empty_levels'_shifts_from_the_polar_phase_eV": {"HSE06": [-0.39, 0.39]}}, "best-oriented polar": {"search": "PET-MAD relaxed 4 starts, of which 4 kept this phase, and r²SCAN+rVV10 refined 4.", "r²SCAN+rVV10": {"a_b_c_A": [5.26, 5.141, 5.072], "angles_deg": [89.9, 92.1, 89.9], "volume_per_cation_site_A3": 34.26, "by_element": {"Hf": {"coordination": 6.7, "bond_A": 2.144, "bader_charge_e": 2.74}, "Zr": {"coordination": 6.7, "bond_A": 2.155, "bader_charge_e": 2.69}, "O": {"coordination": 3.4, "bond_A": 2.149, "bader_charge_e": -1.36}}, "mean_stress_in_the_plane_GPa": 6.9}, "r²SCAN": {"a_b_c_A": [5.278, 5.152, 5.084], "angles_deg": [89.9, 92.1, 89.9]}, "PBEsol": {"a_b_c_A": [5.25, 5.135, 5.064], "angles_deg": [89.9, 92.1, 89.9]}, "LDA": {"a_b_c_A": [5.203, 5.097, 5.024], "angles_deg": [89.9, 92.1, 89.9]}, "gap_eV": {"r²SCAN+rVV10": 4.48, "r²SCAN": 4.49, "PBEsol": 3.95, "LDA": 3.96, "HSE06": 5.63}, "last_filled_and_first_empty_levels'_shifts_from_the_polar_phase_eV": {"HSE06": [0.0, 0.0]}}}, "r²SCAN+rVV10_structure_of_the_polar_phase": {"cell_A": [[10.519, 0.01, -0.187], [0.0, 10.281, 0.0], [-0.192, 0.01, 10.142]], "fractional_positions": {"Hf": "0.0153 0.0091 0.9995; 0.0152 0.0098 0.4990; 0.9841 0.2430 0.7499; 0.0154 0.5095 0.5000; 0.9846 0.7438 0.2511; 0.2654 0.2415 0.4993; 0.2654 0.7407 0.4991; 0.4842 0.2444 0.2512; 0.4845 0.2443 0.7509; 0.5157 0.5090 0.9996; 0.5155 0.5090 0.4995; 0.4846 0.7430 0.2506; 0.7342 0.0072 0.7508; 0.7653 0.2401 0.9989; 0.7651 0.2408 0.4994; 0.7654 0.7411 0.9998", "Zr": "0.9849 0.2442 0.2511; 0.0139 0.5087 0.9988; 0.9846 0.7452 0.7511; 0.2351 0.0051 0.2512; 0.2348 0.0065 0.7498; 0.2649 0.2412 0.9989; 0.2354 0.5061 0.2512; 0.2353 0.5055 0.7503; 0.2646 0.7406 0.9990; 0.5152 0.0089 0.9993; 0.5147 0.0097 0.4986; 0.4858 0.7438 0.7504; 0.7356 0.0060 0.2503; 0.7349 0.5055 0.2511; 0.7351 0.5048 0.7511; 0.7652 0.7418 0.4993", "O": "0.1372 0.1401 0.1252; 0.1151 0.1423 0.3766; 0.1365 0.1433 0.6250; 0.1134 0.1422 0.8751; 0.0664 0.4076 0.1767; 0.1791 0.4080 0.4284; 0.0653 0.4074 0.6768; 0.1806 0.4083 0.9276; 0.1369 0.6420 0.1266; 0.1148 0.6433 0.3764; 0.1380 0.6416 0.6247; 0.1147 0.6418 0.8756; 0.0662 0.9068 0.1763; 0.1805 0.9083 0.4289; 0.0656 0.9091 0.6756; 0.1797 0.9086 0.9270; 0.3885 0.1091 0.1260; 0.3646 0.1105 0.3752; 0.3872 0.1101 0.6250; 0.3653 0.1093 0.8747; 0.3165 0.3417 0.1771; 0.4292 0.3439 0.4261; 0.3164 0.3415 0.6760; 0.4310 0.3434 0.9254; 0.3884 0.6079 0.1254; 0.3654 0.6092 0.3757; 0.3877 0.6085 0.6243; 0.3657 0.6076 0.8758; 0.3173 0.8414 0.1771; 0.4302 0.8424 0.4258; 0.3160 0.8421 0.6753; 0.4300 0.8428 0.9263; 0.6379 0.1428 0.1253; 0.6150 0.1445 0.3756; 0.6377 0.1429 0.6258; 0.6157 0.1429 0.8750; 0.5656 0.4076 0.1768; 0.6797 0.4083 0.4288; 0.5654 0.4074 0.6765; 0.6802 0.4075 0.9286; 0.6371 0.6422 0.1258; 0.6140 0.6424 0.3759; 0.6373 0.6409 0.6258; 0.6150 0.6419 0.8771; 0.5666 0.9070 0.1775; 0.6808 0.9093 0.4278; 0.5666 0.9091 0.6773; 0.6812 0.9077 0.9263; 0.8876 0.1083 0.1243; 0.8651 0.1090 0.3761; 0.8871 0.1080 0.6249; 0.8649 0.1074 0.8750; 0.8162 0.3422 0.1748; 0.9286 0.3439 0.4273; 0.8160 0.3406 0.6766; 0.9297 0.3415 0.9252; 0.8874 0.6096 0.1257; 0.8661 0.6088 0.3758; 0.8882 0.6083 0.6256; 0.8637 0.6094 0.8761; 0.8165 0.8414 0.1767; 0.9309 0.8440 0.4254; 0.8160 0.8435 0.6773; 0.9303 0.8424 0.9289"}}, "notes_on_the_results": {"doubts": ["The cell that is listed as tetragonal is so only on average. It has distorted with the cell's own period, and only 62% of the Hf and Zr that could have eight bonds keep them. An undistorted tetragonal phase would lie higher.", "In LDA, the Pbcn phase relaxed to a structure nearer to the tetragonal phase. It ended 0.17 Å rms from the pure tetragonal phase, with 0 atoms over 0.7 Å from its sites, and 5% of the way to the monoclinic phase."]}, "run_times": ["one phase's search with PET-MAD, and its r²SCAN+rVV10 relaxations in our DFT code, 5 runs (96 atoms): 59 to 85 s each on 4 vCPUs (AMD EPYC).", "tighter r²SCAN+rVV10 relaxations of the phases in our DFT code, 7 runs (96 atoms): 55 to 124 s each on 8 vCPUs (AMD EPYC 9755, Intel Xeon, Intel Xeon Platinum 8488C).", "one phase's r²SCAN+rVV10 relaxations in our DFT code as a clamped film, with starts and steps from PET-MAD, 6 runs (96 atoms): 56 to 373 s each on 8 vCPUs (AMD EPYC 9755, Intel Xeon).", "r²SCAN+rVV10 single points in our DFT code, with a search for lower electronic states and Bader charges (96 atoms): 1,968 s on 8 vCPUs (AMD EPYC 9755).", "the phases, bands and saddle relaxed again in r²SCAN, in our DFT code, with steps from PET-MAD (96 atoms): 1,841 s on 8 vCPUs (AMD EPYC 9755).", "tighter r²SCAN relaxations of the phases in our DFT code (96 atoms): 297 s on 8 vCPUs (AMD EPYC 9755).", "r²SCAN single points in our DFT code, with a search for lower electronic states (96 atoms): 836 s on 8 vCPUs (AMD EPYC 9755).", "the phases, bands and saddle relaxed again in PBEsol, in our DFT code, with steps from PET-MAD (96 atoms): 1,466 s on 8 vCPUs (AMD EPYC 9755).", "tighter PBEsol relaxations of the phases in our DFT code (96 atoms): 271 s on 8 vCPUs (AMD EPYC 9755).", "PBEsol single points in our DFT code, with a search for lower electronic states (96 atoms): 321 s on 8 vCPUs (Intel Xeon 6975P-C).", "the phases, bands and saddle relaxed again in LDA, in our DFT code, with steps from PET-MAD (96 atoms): 4,582 s on 8 vCPUs (Intel Xeon Platinum 8488C).", "tighter LDA relaxations of the phases in our DFT code (96 atoms): 201 s on 8 vCPUs (AMD EPYC 9755).", "LDA single points in our DFT code, with a search for lower electronic states (96 atoms): 173 s on 8 vCPUs (AMD EPYC 9755).", "HSE06 single points in our DFT code, with a search for lower electronic states, 2 runs (96 atoms): 79 to 81 s each on one H100.", "r²SCAN+rVV10 single points in our DFT code, with a search for lower electronic states (96 atoms): 223 s on 8 vCPUs (AMD EPYC 9755)."]}